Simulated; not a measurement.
{"series": "O in place of the N on the dangling bonds in a stack of Al₂SiO₅ on GaN(0001)", "what_changes": "the site", "about": "These values are gathered from the members' own records, and the series may have further members that aren't given here. A pair of members is compared in the methods that have both. The methods disagree on it if two put it in opposite orders, each by more than any stated margin, and it's otherwise too close to tell if one is within that margin. Signs are counted likewise. A percentage is null where the mean size is within the margin. Agreement between methods doesn't show that they're right.", "quantities": [{"quantity": "the energy that passivation takes up, in eV, with atoms exchanged with their elements and the Fermi level at mid-gap in GaN", "methods_and_checks": ["Plane-wave PAW DFT, with waves that fade out about a cutoff of 510 eV and end at 561, the one k-point (¼, ¼, ¼) and 0.01 eV of Gaussian smearing. The meta-GGA r²SCAN and the screened hybrid HSE06 each relaxed all the atoms, at a fixed lattice. The learned potential PET-MAD proposed the forms. Each defect is in its lowest held charge, and a group such as OH is whole unless a note says otherwise. A layer's band edges are calculated apart, in the same functional on a k-mesh, and lined up by the potential at its inner atoms. They are the bulk material's, and lack a thin layer's confinement, though a monolayer's are those of the lone sheet. A crystal's have r²SCAN's shift from spin–orbit coupling, which nothing else has, and a glass's lie in the tails of its bands. Against 10 measured activation energies of H₂'s reaction with dangling bonds and of the H's loss, with zero-point terms, HSE06 was 0.35 eV off on average (16% of their size). That missed our marks, but beat predicting no change between like cases. The others' mean misses were: HISS 0.36 eV (17%), r²SCAN 0.39 eV (18%). At the Si and Ge of a channel, its barriers counted from H₂ in the gas were on average 0.33 eV too low (21%), and its energies to free an H atom 0.48 eV too high (18%). Some of the measured barriers count from H₂ dissolved in the oxide, which could move that first error by 0.1 eV (6%) either way. Those are all in Si, SiGe, SiC or SiO₂, and no other material's, passivant's or step's energy was checked. r²SCAN's anharmonic X–H stretches were on average 2.6% from 12 measured ones, some of them on free surfaces. That failed our check, as it did no better between like cases than predicting no change. Against 10 measured levels of dangling bonds at Si and SiC under SiO₂, HSE06 was 0.58 eV off on average (28% of the gap). That failed our check, as it did no better between like cases than predicting no change. On Si its +1/0 levels were on average 0.31 eV too low (28%), and its 0/−1 levels 0.13 eV too high (12%). On SiC those of a C adatom over a second-layer C, which may not be the measured centre, were 2.01 eV too high (62%). On the hollow site, which was tried afterwards, its +1/0 level was 0.43 eV too low (13%), and its 0/−1 level 0.92 eV too high (28%). Against 46 measured levels of main-group defects in bulk crystals, placed in the middle of such stacks' channels, HSE06 gave a value for 43, and was 0.13 eV off on average (7% of the gap). That missed our marks, but beat predicting no change between like cases. Against 24 measured levels of transition metals placed likewise, HSE06 was 0.18 eV off on average (13% of the gap). That passed our check. Against 9 measured levels in insulators, which are less surely assigned, HSE06 gave a value for 7, and was 0.54 eV off on average (8% of the insulator's calculated gap), mostly too low. That missed our marks, but beat predicting no change between like cases. Against 36 measured valence offsets at insulators, HSE06 was 0.73 eV off on average (36% of their size), mostly too low. That missed our marks, but beat predicting no change between like cases. HSE06's isotropic hyperfine couplings were a median of 22% from 9 measured ones. That missed our marks, but beat predicting no change between like cases."], "members": [{"member": "a dangling bond on N, backed by three Ga, at H166, 1.2 Å into the GaN from interface 2, the N face, (000-1), of GaN under Al₂SiO₅", "note": "At mid-gap HSE06 has the charge −1 when bare, and 0 with the passivant.", "HSE06": -4.2, "HISS": -4.26, "r²SCAN": -4.01}, {"member": "a dangling bond on N, backed by three Ga, at H167, 1.2 Å into the GaN from interface 2, the N face, (000-1), of GaN under Al₂SiO₅", "HSE06": -4.36, "HISS": -4.41, "r²SCAN": -4.23}, {"member": "a dangling bond on N, backed by three Ga, at H168, 1.3 Å into the GaN from interface 2, the N face, (000-1), of GaN under Al₂SiO₅", "note": "At mid-gap HSE06 has the charge −1 when bare, and 0 with the passivant.", "HSE06": -4.17, "HISS": -4.23, "r²SCAN": -3.99}], "agreement": {"margin": 0.05, "all methods": {"on_each_member's_sign": {"agree": 3, "disagree": 0}, "on_each_pair's_order": {"agree": 2, "disagree": 0, "too_close_to_tell": 1}}, "HISS against HSE06": {"on_each_member's_sign": {"agree": 3, "disagree": 0}, "on_each_pair's_order": {"agree": 2, "disagree": 0, "too_close_to_tell": 1}, "mean_difference": -0.0567, "mean_absolute_difference_as_percent_of_the_mean_size": 1.3, "mean_absolute_difference_in_changes_between_members_as_percent_of_their_mean_size": 5.3}, "r²SCAN against HSE06": {"on_each_member's_sign": {"agree": 3, "disagree": 0}, "on_each_pair's_order": {"agree": 2, "disagree": 0, "too_close_to_tell": 1}, "mean_difference": 0.167, "mean_absolute_difference_as_percent_of_the_mean_size": 3.9, "mean_absolute_difference_in_changes_between_members_as_percent_of_their_mean_size": 31.6}}}]}